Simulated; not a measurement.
{"formula": "K2Zn3SiAs4", "space_group": "C222", "property": "refractive index and optical absorption", "method": {"name": "r²SCAN by independent particles, moved to HSE06's gap, without excitons, local fields, phonons or spin–orbit coupling", "program": "dft", "known_error": "In our tests on 54 crystals with direct gaps over 1.2 eV, it missed the refractive index measured below the gap by 3% on average, while Abbe numbers were about a quarter too high, and absorption near the edge was often only half the measured."}, "caution": "Some of these results are doubtful; see the notes after them.", "values": {"refractive_index_at_long_wavelengths": 2.92, "electronic_permittivity": 8.52, "refractive_index_at_589_nm": 3.27, "refractive_index_at_589_nm_by_polarisation": {"along a": 3.42, "along b": 2.94, "along c": 3.42}, "birefringence_at_long_wavelengths": 0.275, "birefringence_at_589_nm": 0.479, "abbe_number": null, "onset_of_direct_absorption_at_1_per_μm_eV": 1.62, "onset_above_band_gap_eV": 0.65, "onset_of_direct_absorption_at_10_per_μm_eV": 2.63, "direct_absorption_at_589_nm_per_μm": 2.0, "efficiency_of_an_ideal_solar_cell_0.5_μm_thick_by_direct_absorption_percent": 17.6}, "structure": {"cell": {"a": 5.713, "b": 14.348, "c": 5.692}, "sites": [["K", "4k", 0.25, 0.25, 0.2471], ["Zn", "2a", 0, 0, 0], ["Zn", "2b", 0, 0.5, 0], ["Zn", "2c", 0.5, 0, 0.5], ["Si", "2d", 0, 0, 0.5], ["As", "8l", 0.234, 0.1051, 0.7339]], "relaxed_in": "r²SCAN", "starting_structure": "a calculated one from the Materials Project"}, "ground_state": {"method": "r²SCAN", "program": "dft", "energy_above_hull_meV_per_atom": 30, "magnetic_order": "none"}, "notes_on_the_results": {"notes": ["Every transition is moved up by 0.39 eV, which makes the least direct gap 0.98 eV, as in HSE06. That is also its band gap, to within 0.02 eV.", "The transition across r²SCAN's least direct gap, at Γ, is weak: its Kane energy 2|p|²/m is 0.09 eV, as a mean over polarisations (0.27 along a, 0.00 along b and 0.00 along c). The first transition at that point whose mean Kane energy is 1 eV or more lies 1.67 eV higher.", "Direct absorption that is under 1 per μm, but can still matter in a thick piece, begins at the least direct gap of 0.98 eV.", "Some polarisation reaches 1 per μm at 1.48 eV, and at 1.65 eV all of them do, a spread of 0.17 eV. By axis, it is first reached at 1.63 eV along a, 1.48 eV along b and 1.65 eV along c.", "Up to 8 eV, the mean ε₂, smoothed by 0.1 eV, has a peak of 17 at 4.9 eV.", "Light of 589 nm lies above the direct gap, so the index there is the real part of a complex one, which we haven't tested and which can change fast with the wavelength. The mean index rises by 0.4982 from 656 to 486 nm, for an Abbe number of 4.6, which doesn't count, since the crystal absorbs at or near those wavelengths.", "Sunlight (AM1.5G) offers 49.8 mA/cm² above the band gap of 0.97 eV, of which a film 500 nm thick on a mirror, with no reflection at its front, absorbs 28.6. With only the radiative loss of a perfect absorber with that gap, a film's efficiency would be 17.6%.", "Spin–orbit coupling, which is left out, narrows the band gap by 0.07 eV, and may move the onsets by as much.", "The onsets share the error of HSE06's gap. In our tests on 27 semiconductors to which it gave under 1 eV, HSE06 missed the measured gap by 0.2 eV on average.", "The remaining notes are on the crystal's structure and ground state.", "At its size, the gap in r²SCAN is typically 20 to 40% too narrow, by our tests, and can be under half the real one."]}, "run_times": {"this_property": ["HSE06 single point with band energies (10 atoms, 90 k-points, bands at 5 k-points): 72 s on 16 vCPUs (AMD EPYC).", "r²SCAN single point with independent-particle optics (10 atoms, 144 k-points, 36-point k-mesh for the optics, 103 bands, k·p interpolation between the k-points): 61 s on 4 vCPUs (Intel Xeon).", "r²SCAN single point with independent-particle optics (10 atoms, 144 k-points, 1 k-point for the optics, 16 empty bands): 46 s on 4 vCPUs (Intel Xeon).", "Together these used 26 vCPU-minutes."]}}